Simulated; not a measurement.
{"formula": "Pb2AuUS5", "space_group": "Cmc2_1", "property": "Bader charges", "method": {"name": "r²SCAN+rVV10, with Bader's analysis of the density", "program": "our DFT code", "known_error": "In our tests on over 100 crystals, our DFT code's and VASP's mean charges of an element differed by 0.01 e in the median, and by about 0.3 e at most, in perchlorates, where our DFT code's match a calculation with all the electrons."}, "notes": ["Sites are numbered by element in the order of the structure's list, and are given only where an element's atoms differ by 0.05 e or more.", "A Bader charge is not an oxidation state: in a salt it's usually smaller, and in an alloy it also counts how the atoms share the space.", "Our own script averages the atoms' charges, and gives any maximum of the density on a bond between two like atoms of a non-metal or metalloid to those atoms.", "The values leave out spin–orbit coupling.", "The remaining notes are on the crystal's structure and ground state.", "A partly filled 5f shell has several states in r²SCAN, and a calculation can end in one that is up to 0.1 eV per atom above the lowest, with another gap and another ranking of the magnetic orders.", "The ground state's moments on uranium are the spins alone, without the orbital moments that spin–orbit coupling brings. The real moments on uranium, and their order, may be quite different, or they may vanish.", "r²SCAN puts the filled 5f levels of uranium too high and the empty ones too low, so the real gap may be much wider than r²SCAN's.", "The ground state's band edges weren't searched for again with spin–orbit coupling, so its gap with that may be too wide. The ground state's two gaps alone don't show whether spin–orbit coupling has inverted the bands.", "With spin–orbit coupling a gap in r²SCAN+rVV10 is usually too narrow, unless the bands are inverted, so it needn't be nearer the real one than the gap without.", "r²SCAN+rVV10 can choose the wrong magnetic order, or give one to a crystal that really has none."], "caution": "Some of these results are doubtful; see the notes after them.", "values": {"mean_charges_e": null}, "structure": {"cell": {"a": 4.027, "b": 17.318, "c": 12.475}, "sites": [["Pb", "4a", 0, 0.0977, 0], ["Pb", "4a", 0, 0.1093, 0.3556], ["Au", "4a", 0, 0.4311, 0.2186], ["U", "4a", 0, 0.2114, 0.6347], ["S", "4a", 0, 0.0641, 0.5992], ["S", "4a", 0, 0.2742, 0.9951], ["S", "4a", 0, 0.2897, 0.2724], ["S", "4a", 0, 0.3628, 0.6546], ["S", "4a", 0, 0.501, 0.3852]], "relaxed_in": "r²SCAN+rVV10", "starting_structure": "a calculated one from the Alexandria database"}, "ground_state": {"method": "r²SCAN+rVV10", "program": "our DFT code", "energy_above_hull_meV_per_atom": 53, "magnetic_order": "antiferromagnetic"}, "notes_on_the_results": {"notes": ["A run for this analysis departs from the ground state's: a moment differs by 2.47 μB. So one of the two isn't converged, or they are in different states. For that reason its figures, which follow, don't count as the crystal's values.", "Bader charges, in e, as each element's mean: Pb +1.11, Au +0.12, U +2.12 and S −0.89.", "Where an element's atoms differ, their charges by site are: S1 −0.75, S2 −1.00, S3 −0.88, S4 −0.99 and S5 −0.85.", "The atoms' regions have mean volumes, in Å³, of: Pb 24.6, Au 23.0, U 18.2 and S 25.4."]}, "run_times": {"this_property": ["Our DFT code, r²SCAN+rVV10 single point with Bader charges (36 atoms, 72 k-points, spin-polarised): 6.8 min on 16 vCPUs (Intel Xeon)."]}}